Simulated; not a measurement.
{"material": "amorphous Ge₃₆Si₇Sb₅Se₄₃.₂Te₈.₈", "family": "chalcogenide glasses", "design": {"Ge": 36, "As": 0, "Sb": 5, "Si": 7, "Ga": 0, "chalcogens": {"Se": 83, "Te": 17}}, "nominal_atomic_percent": {"Ge": 36, "Si": 7, "Sb": 5, "Se": 43.16, "Te": 8.84}, "method": "A learned potential (a NEP fitted to r²SCAN-D3) cooled 16 melts of about 400 atoms from 1400 K at 0.5 K/ps in LAMMPS. The melts were cooled under 0.1 GPa, which was then released. The densities and neighbours are the potential's, at 300 K, over the 16 that stayed amorphous. The mean coordination counts an atom's neighbours, which lie within 1.18 times the sum of the covalent radii. The neighbours are counted in the same way. The rest are means over small cells, which the potential quenched faster. r²SCAN-D3 in the DFT code relaxed the atoms without spin, in a cell whose volume the potential had set, and HSE06 was run on the result. A gap lies between a cell's highest filled and lowest empty levels at Γ. The gap without tail states leaves about four orbitals per hundred atoms out of each band. The formation energy is from the elements' crystals, with no correction. The quench is many orders of magnitude faster than any real melt's, and the glass has no hydrogen or pores, so a deposited film may be denser or lighter. This composition may crystallise or unmix when it is really melted. In tests r²SCAN-D3 lowered the potential's resting cells by 20 to 75 meV/atom, so the potential's structures are approximate.", "check_against_measurements": {"summary": "This method's density was compared with 44 bulk chalcogenide glasses. It was 5% low on average and 12% low at worst, and a change between any two was off by 4.4% (root mean square). Between like glasses of one series it did no better than keeping the volume of an atom constant. The error follows the composition, for a reason that is unchecked. Ge–As–Se glasses with at most 25% Ge and at least 60% Se were 6 to 10% too light and GeS₂ 12%, while selenides with 33 to 40% Ge were within 2%, glasses with Ga within about 3%, and tellurides 0 to 5% too light. The number density is the same quantity over the known mean mass, so it has the same errors. No deposited film was compared, and nor was any gap, formation energy or coordination number.", "properties": {"density": {"bar": "met", "least_change_taken_as_resolved": "13%"}, "number density": {"bar": "met", "least_change_taken_as_resolved": "13%"}}}, "density_g_per_cm3": {"mean": 4.58, "standard_error": 0.012}, "atoms_per_nm3": {"mean": 34.664, "standard_error": 0.089}, "mean_coordination": {"mean": 2.96, "standard_error": 0.004}, "formation_energy_ev_per_atom": {"mean": -0.136, "standard_error": 0.003}, "r2scan_gap_ev": {"mean": 0.78, "standard_error": 0.071}, "r2scan_gap_without_tail_states_ev": {"mean": 1.475, "standard_error": 0.04}, "hse06_gap_ev": {"mean": 1.089, "standard_error": 0.076}, "hse06_gap_without_tail_states_ev": {"mean": 1.848, "standard_error": 0.039}, "each_glass_density_g_per_cm3": [4.558, 4.659, 4.563, 4.652, 4.56, 4.557, 4.642, 4.621, 4.607, 4.616, 4.504, 4.536, 4.549, 4.54, 4.571, 4.543], "neighbours": {"Ge": {"Ge": {"number": 1.102, "distance_angstrom": 2.551}, "Sb": {"number": 0.144, "distance_angstrom": 2.751}, "Si": {"number": 0.017, "distance_angstrom": 2.439}, "Se": {"number": 1.843, "distance_angstrom": 2.499}, "Te": {"number": 0.522, "distance_angstrom": 2.737}}, "Sb": {"Ge": {"number": 1.038, "distance_angstrom": 2.751}, "Sb": {"number": 0.344, "distance_angstrom": 2.944}, "Si": {"number": 0.022, "distance_angstrom": 2.637}, "Se": {"number": 1.266, "distance_angstrom": 2.698}, "Te": {"number": 0.566, "distance_angstrom": 2.939}}, "Si": {"Ge": {"number": 0.089, "distance_angstrom": 2.439}, "Sb": {"number": 0.016, "distance_angstrom": 2.637}, "Si": {"number": 0.04, "distance_angstrom": 2.345}, "Se": {"number": 3.688, "distance_angstrom": 2.296}, "Te": {"number": 0.167, "distance_angstrom": 2.547}}, "Se": {"Ge": {"number": 1.537, "distance_angstrom": 2.499}, "Sb": {"number": 0.147, "distance_angstrom": 2.698}, "Si": {"number": 0.598, "distance_angstrom": 2.296}}, "Te": {"Ge": {"number": 2.124, "distance_angstrom": 2.737}, "Sb": {"number": 0.32, "distance_angstrom": 2.939}, "Si": {"number": 0.133, "distance_angstrom": 2.547}}}, "small_cells": {"asked": 6, "relaxed": 6, "with_hse06": 6, "whose_relaxation_ended_early": 0, "with_crystalline_order": 0}, "run_times": ["a learned potential's quench at 0.5 K/ps in LAMMPS, 4 melts to a run, 4 runs (399 to 401 atoms): 4,878 to 7,381 s each on 4 vCPUs (AMD EPYC, Intel Xeon).", "a learned potential's quench of 6 small cells in LAMMPS (81 atoms): 300 s on 4 vCPUs (AMD EPYC).", "r²SCAN-D3 relaxation, 6 runs (78 to 81 atoms): 165 to 368 s each on 16 vCPUs (AMD EPYC, Intel Xeon).", "r²SCAN-D3 single point, 6 runs (78 to 81 atoms): 8 to 49 s each on 16 vCPUs (AMD EPYC, Intel Xeon).", "HSE06 single point, 6 runs (78 to 81 atoms): 28 to 46 s each on 16 vCPUs (AMD EPYC, Intel Xeon)."]}